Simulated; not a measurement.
{"series": "Permittivity and gap: perovskite BaTiO₃ with n times 1 Ca for Ba, with its cations in a quasi-random order, stress-free", "what_changes": "the share", "about": "These values are gathered from the members' own records, and the series may have further members that aren't given here. A pair of members is compared in the methods that have both. The methods disagree on it if two put it in opposite orders, each by more than any stated margin, and it's otherwise too close to tell if one is within that margin. Signs are counted likewise. A percentage is null where the mean size is within the margin. Agreement between methods doesn't show that they're right.", "quantities": [{"quantity": "1000 over the mean static permittivity", "methods_and_checks": [{"for": ["n = 0"], "about": "DFT in VASP at 0 K, in small ordered cells, from structures that the learned potential PET-MAD proposed. Each functional has its own relaxations. A ferroelectric cell's permittivity is that of one frozen domain. So a dopant or strain that makes it more polar can lower it here, and yet raise it at room temperature, by bringing the Curie point nearer. No such permittivity has a check against measurements. Of the checks against measurements that bear on such cells, r²SCAN+rVV10 passed 2 and missed 2, as the members' records say."}, {"for": ["n = 1 in 8 formula units, Ba₇CaTi₈O₂₄", "n = 2 in 8 formula units, Ba₆Ca₂Ti₈O₂₄", "n = 3 in 8 formula units, Ba₅Ca₃Ti₈O₂₄", "n = 4 in 8 formula units, Ba₄Ca₄Ti₈O₂₄", "n = 5 in 8 formula units, Ba₃Ca₅Ti₈O₂₄", "n = 6 in 8 formula units, Ba₂Ca₆Ti₈O₂₄", "n = 7 in 8 formula units, BaCa₇Ti₈O₂₄"], "about": "DFT in VASP at 0 K, in small ordered cells, from structures that the learned potential PET-MAD proposed. Each functional has its own relaxations. A ferroelectric cell's permittivity is that of one frozen domain. So a dopant or strain that makes it more polar can lower it here, and yet raise it at room temperature, by bringing the Curie point nearer. No such permittivity has a check against measurements. Of the checks against measurements that bear on such cells, r²SCAN+rVV10 passed 2 and missed 3, as the members' records say. It missed the check of changes with doping and alloying. A doped cell is one arrangement in one shape of cell, either of which can decide the sign of a change."}], "members": [{"member": "n = 0", "note": "By formal charges, its ions' shifts give a polarisation in µC/cm² of 23.4 in r²SCAN+rVV10, 22.7 in PBEsol and 17.7 in the LDA. Its own record lists a doubt.", "r²SCAN+rVV10": 20.5, "PBEsol": 17.9, "LDA": 11.2}, {"member": "n = 1 in 8 formula units, Ba₇CaTi₈O₂₄", "note": "By formal charges, its ions' shifts give a polarisation in µC/cm² of 24.4 in r²SCAN+rVV10, 25.1 in PBEsol and 20.5 in the LDA. Its own record lists a doubt.", "r²SCAN+rVV10": 14.7, "PBEsol": 10.7, "LDA": 3.8}, {"member": "n = 2 in 8 formula units, Ba₆Ca₂Ti₈O₂₄", "note": "As the cell repeats, its added Ca atoms form endless rows of sites under 4 Å apart. Its own record lists a doubt.", "r²SCAN+rVV10": 1.7, "PBEsol": 3.1, "LDA": 4.3}, {"member": "n = 3 in 8 formula units, Ba₅Ca₃Ti₈O₂₄", "note": "As the cell repeats, its added Ca atoms form endless sheets of sites under 4 Å apart. Its own record lists a doubt.", "r²SCAN+rVV10": 7.2, "PBEsol": 8.7, "LDA": 8.1}, {"member": "n = 4 in 8 formula units, Ba₄Ca₄Ti₈O₂₄", "note": "As the cell repeats, its added Ca atoms form an endless network of sites under 4 Å apart. Its own record lists a doubt."}, {"member": "n = 5 in 8 formula units, Ba₃Ca₅Ti₈O₂₄", "note": "As the cell repeats, its remaining Ba atoms form endless sheets of sites under 4 Å apart. Its own record lists a doubt."}, {"member": "n = 6 in 8 formula units, Ba₂Ca₆Ti₈O₂₄", "note": "As the cell repeats, its remaining Ba atoms form endless rows of sites under 4 Å apart. Its own record lists a doubt."}, {"member": "n = 7 in 8 formula units, BaCa₇Ti₈O₂₄", "note": "Its own record lists a doubt."}]}, {"quantity": "the permittivity between fields of ±1 MV/cm along the most polarisable axis", "methods_and_checks": [{"for": ["n = 0"], "about": "DFT in VASP at 0 K, in small ordered cells, from structures that the learned potential PET-MAD proposed. Each functional has its own relaxations. Of the checks against measurements that bear on such cells, r²SCAN+rVV10 passed none and missed 1, as the members' records say."}, {"for": ["n = 1 in 8 formula units, Ba₇CaTi₈O₂₄", "n = 2 in 8 formula units, Ba₆Ca₂Ti₈O₂₄", "n = 3 in 8 formula units, Ba₅Ca₃Ti₈O₂₄", "n = 4 in 8 formula units, Ba₄Ca₄Ti₈O₂₄", "n = 5 in 8 formula units, Ba₃Ca₅Ti₈O₂₄", "n = 6 in 8 formula units, Ba₂Ca₆Ti₈O₂₄", "n = 7 in 8 formula units, BaCa₇Ti₈O₂₄"], "about": "DFT in VASP at 0 K, in small ordered cells, from structures that the learned potential PET-MAD proposed. Each functional has its own relaxations. Of the checks against measurements that bear on such cells, r²SCAN+rVV10 passed none and missed 1, as the members' records say. A doped cell is one arrangement in one shape of cell, either of which can decide the sign of a change."}], "members": [{"member": "n = 0", "note": "The field switches it in the LDA. Its own record lists a doubt.", "r²SCAN+rVV10": 53.4, "PBEsol": 66.4, "LDA": 259.0}, {"member": "n = 1 in 8 formula units, Ba₇CaTi₈O₂₄", "note": "The field switches it in every functional. Its own record lists a doubt.", "r²SCAN+rVV10": 304.0, "PBEsol": 260.0, "LDA": 237.0}, {"member": "n = 2 in 8 formula units, Ba₆Ca₂Ti₈O₂₄", "note": "As the cell repeats, its added Ca atoms form endless rows of sites under 4 Å apart. Its own record lists a doubt.", "r²SCAN+rVV10": 192.0, "PBEsol": 180.0, "LDA": 175.0}, {"member": "n = 3 in 8 formula units, Ba₅Ca₃Ti₈O₂₄", "note": "As the cell repeats, its added Ca atoms form endless sheets of sites under 4 Å apart. Its own record lists a doubt.", "r²SCAN+rVV10": 144.0, "PBEsol": 131.0, "LDA": 135.0}, {"member": "n = 4 in 8 formula units, Ba₄Ca₄Ti₈O₂₄", "note": "As the cell repeats, its added Ca atoms form an endless network of sites under 4 Å apart. Its own record lists a doubt."}, {"member": "n = 5 in 8 formula units, Ba₃Ca₅Ti₈O₂₄", "note": "As the cell repeats, its remaining Ba atoms form endless sheets of sites under 4 Å apart. Its own record lists a doubt."}, {"member": "n = 6 in 8 formula units, Ba₂Ca₆Ti₈O₂₄", "note": "As the cell repeats, its remaining Ba atoms form endless rows of sites under 4 Å apart. Its own record lists a doubt."}, {"member": "n = 7 in 8 formula units, BaCa₇Ti₈O₂₄", "note": "The field switches it in every functional. Its own record lists a doubt."}]}, {"quantity": "the gap, in eV", "methods_and_checks": [{"for": ["n = 0"], "about": "DFT in VASP at 0 K, in small ordered cells, from structures that the learned potential PET-MAD proposed. Each functional has its own relaxations, but for the hybrids and any G₀W₀, which are on the r²SCAN+rVV10 structures. Of the checks against measurements that bear on such cells, HSE06 passed 1 and missed none, as the members' records say."}, {"for": ["n = 1 in 8 formula units, Ba₇CaTi₈O₂₄", "n = 2 in 8 formula units, Ba₆Ca₂Ti₈O₂₄", "n = 3 in 8 formula units, Ba₅Ca₃Ti₈O₂₄", "n = 4 in 8 formula units, Ba₄Ca₄Ti₈O₂₄", "n = 5 in 8 formula units, Ba₃Ca₅Ti₈O₂₄", "n = 6 in 8 formula units, Ba₂Ca₆Ti₈O₂₄", "n = 7 in 8 formula units, BaCa₇Ti₈O₂₄"], "about": "DFT in VASP at 0 K, in small ordered cells, from structures that the learned potential PET-MAD proposed. Each functional has its own relaxations, but for the hybrids and any G₀W₀, which are on the r²SCAN+rVV10 structures. Of the checks against measurements that bear on such cells, HSE06 passed 1 and missed none, as the members' records say. A doped cell is one arrangement in one shape of cell, either of which can decide the sign of a change."}], "members": [{"member": "n = 0", "note": "Its own record lists a doubt.", "r²SCAN+rVV10": 2.75, "PBEsol": 2.32, "LDA": 2.13, "HSE06": 3.87, "dielectric-dependent hybrid": 3.88, "G₀W₀": 4.3}, {"member": "n = 1 in 8 formula units, Ba₇CaTi₈O₂₄", "note": "Its own record lists a doubt.", "r²SCAN+rVV10": 2.71, "PBEsol": 2.09, "LDA": 1.9, "HSE06": 3.83, "dielectric-dependent hybrid": 3.83}, {"member": "n = 2 in 8 formula units, Ba₆Ca₂Ti₈O₂₄", "note": "As the cell repeats, its added Ca atoms form endless rows of sites under 4 Å apart. Its own record lists a doubt.", "r²SCAN+rVV10": 2.3, "PBEsol": 1.92, "LDA": 1.89, "HSE06": 3.42, "dielectric-dependent hybrid": 3.4}, {"member": "n = 3 in 8 formula units, Ba₅Ca₃Ti₈O₂₄", "note": "As the cell repeats, its added Ca atoms form endless sheets of sites under 4 Å apart. Its own record lists a doubt.", "r²SCAN+rVV10": 2.33, "PBEsol": 1.94, "LDA": 1.91, "HSE06": 3.46, "dielectric-dependent hybrid": 3.46}, {"member": "n = 4 in 8 formula units, Ba₄Ca₄Ti₈O₂₄", "note": "As the cell repeats, its added Ca atoms form an endless network of sites under 4 Å apart. Its own record lists a doubt.", "r²SCAN+rVV10": 2.36, "PBEsol": 1.96, "LDA": 1.93, "HSE06": 3.52, "dielectric-dependent hybrid": 3.55}, {"member": "n = 5 in 8 formula units, Ba₃Ca₅Ti₈O₂₄", "note": "As the cell repeats, its remaining Ba atoms form endless sheets of sites under 4 Å apart. Its own record lists a doubt.", "r²SCAN+rVV10": 2.38, "PBEsol": 1.97, "LDA": 1.96, "HSE06": 3.54, "dielectric-dependent hybrid": 3.55}, {"member": "n = 6 in 8 formula units, Ba₂Ca₆Ti₈O₂₄", "note": "As the cell repeats, its remaining Ba atoms form endless rows of sites under 4 Å apart. Its own record lists a doubt.", "r²SCAN+rVV10": 2.58, "PBEsol": 2.2, "LDA": 2.22, "HSE06": 3.73, "dielectric-dependent hybrid": 3.72}, {"member": "n = 7 in 8 formula units, BaCa₇Ti₈O₂₄", "note": "Its own record lists a doubt.", "r²SCAN+rVV10": 2.83, "PBEsol": 2.47, "LDA": 2.42, "HSE06": 3.99, "dielectric-dependent hybrid": 4.01}], "agreement": {"margin": 0.02, "all methods": {"on_each_member's_sign": {"agree": 8, "disagree": 0}, "on_each_pair's_order": {"agree": 19, "disagree": 4, "too_close_to_tell": 5}}, "PBEsol against r²SCAN+rVV10": {"on_each_member's_sign": {"agree": 8, "disagree": 0}, "on_each_pair's_order": {"agree": 24, "disagree": 1, "too_close_to_tell": 3}, "mean_difference": -0.421, "mean_absolute_difference_as_percent_of_the_mean_size": 16.7}, "LDA against r²SCAN+rVV10": {"on_each_member's_sign": {"agree": 8, "disagree": 0}, "on_each_pair's_order": {"agree": 19, "disagree": 4, "too_close_to_tell": 5}, "mean_difference": -0.485, "mean_absolute_difference_as_percent_of_the_mean_size": 19.2, "mean_absolute_difference_in_changes_between_members_as_percent_of_their_mean_size": 60.3}, "HSE06 against r²SCAN+rVV10": {"on_each_member's_sign": {"agree": 8, "disagree": 0}, "on_each_pair's_order": {"agree": 27, "disagree": 0, "too_close_to_tell": 1}, "mean_difference": 1.14, "mean_absolute_difference_as_percent_of_the_mean_size": 45.1, "mean_absolute_difference_in_changes_between_members_as_percent_of_their_mean_size": 8.8}, "dielectric-dependent hybrid against r²SCAN+rVV10": {"on_each_member's_sign": {"agree": 8, "disagree": 0}, "on_each_pair's_order": {"agree": 27, "disagree": 0, "too_close_to_tell": 1}, "mean_difference": 1.15, "mean_absolute_difference_as_percent_of_the_mean_size": 45.3, "mean_absolute_difference_in_changes_between_members_as_percent_of_their_mean_size": 15.0}}}]}